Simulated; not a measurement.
{"subject": "a clean grain boundary", "material": "Ru (hcp)", "boundary": "Σ13 (0001) twist boundary", "method": "Plane-wave PAW DFT in our DFT code, at 0 K, without vibrations or spin–orbit coupling. The cell is a periodic bicrystal of 156 atoms, with two equivalent boundaries about 13 Å apart. r²SCAN relaxed its atoms (to 0.01 eV/Å, from a shaken start in place of the program's test for saddles) and its third vector, with the other two held at r²SCAN's bulk lattice. The boundary's energy is the bicrystal's excess over the perfect crystal, on the same k-points in the plane. The work of separation is the energy to part one boundary into two faces in the same repeat, so it has no plastic work and no larger reconstruction. The faces are as the cut leaves them, and may keep part of the boundary. r²SCAN relaxed the faces on a coarser mesh, and their energy is on the bicrystal's. The values in PBEsol and RPBE are single points on r²SCAN's structures, scaled evenly to each method's own bulk volume. The bicrystal's mesh has 50 k-points, a Gaussian smearing of 0.15 eV is extrapolated to none, and the smooth cutoff's middle is 450 eV in r²SCAN, 450 eV in PBEsol and 450 eV in RPBE. The search for lower electronic states was on for these energies.", "search": "Potentials only proposed the structures. 4,641 trials, many with annealing, varied the grains' slide and the boundary's number of atoms, in one coincidence cell alone. Most ran on the learned potential NEP89, and the learned potential PET-MAD ranked the best. The first two searches, which were independent, ended on the same energy. r²SCAN relaxed 3 candidates, and this is the lowest that ended soundly, or the simplest within 0.003 J/m² plus 0.7% of it. The cut is the weakest that the potential found among 122 flat and wavy ones.", "lab_check": "This sort missed its lab check, of clean boundaries in metals. The median of three of our higher-energy boundaries stood for a polycrystal. The energies were measured hot, and ours are at 0 K. Works of separation are unchecked.", "our_tests": "These are of samples from all our crystals. Of 62 boundaries searched again, about three times as long and from other seeds, 4 fell by 3 to 5% in energy and no other by over 1%. In 30, grains 1.7 times as thick changed the energy by 1.3% on average (at most 6.5%), and the excess volume by 0.03 Å (10% of its mean). Relaxing 13 again, with no symmetry and the program's own tolerances and test for saddles, left 12 within 0.5%, while one grain of the other transformed. On six, VASP's r²SCAN was within 3% of our DFT code's in the work of separation, and in the energy within 4%, or 0.003 J/m² for a twin of 0.02.", "geometry": {"disorientation_deg": 27.8, "lower_grain's_directions": {"x": "[7-2-50]", "y": "[-14-30]"}, "r²SCAN_lattice_constants_A": [2.704, 2.704, 4.262], "in_series": ["twist on (0001), at 27.8° (the twist angle)"]}, "boundary_energy_J_m2": {"r²SCAN": 1.15, "PBEsol": 1.206, "RPBE": 1.042}, "work_of_separation_J_m2": {"r²SCAN": 4.53, "PBEsol": 4.86, "RPBE": 3.78}, "agreement": "The methods agree on the sign of the boundary's energy, and span 14% of r²SCAN's value. The methods agree on the sign of the work of separation, and span 24% of r²SCAN's value.", "r²SCAN_plain_faces": {"about": "r²SCAN relaxed the perfect crystal's slab, 14 Å thick or more and in its smallest repeat, at the flat cut on this plane that the potential found weakest. Where the grains' planes differ, it's the mean of their two slabs. The work to those faces is the work of that cleaving less the boundary's energy.", "work_of_cleaving_the_perfect_crystal_J_m2": 5.69, "work_of_separation_to_those_faces_J_m2": 4.54}, "r²SCAN_form": {"about": "A bond joins atoms within 3.24 Å. An atom is disturbed if its nearest shells, of twelve or more atoms, lie, as a root mean square, over a tenth of the shortest bond from their places in either grain. A hole's radius is the distance from its middle to the nearest nucleus. Counts are for one boundary.", "excess_volume_A3_per_A2": 0.13, "repeat_in_coincidence_cells": 1, "repeat's_area_A2": 82.3, "the_boundary's_plane_is": "no mirror or glide plane", "disturbed_atoms_per_nm2": 31.6, "net_bonds_missing_per_nm2": 6.1, "bonds_cut_in_separation_per_nm2": 41.3, "shortest_distances_A": {"bicrystal": {"Ru–Ru": 2.44}, "bulk": {"Ru–Ru": 2.64}}, "roomiest_hole's_radius_A": {"bicrystal": 1.93, "bulk": 1.89}}, "r²SCAN_sites": {"about": "The 12 most disturbed of the boundary's unlike sites, and then the bulk's.", "columns": ["element", "height_over_the_boundary_A", "in_each_repeat", "bonds", "shortest_bond_A", "mean_bond_A", "voronoi_volume_A3", "bader_charge_e"], "rows": [["Ru", 1.21, 2, 10, 2.44, 2.65, 14.1, 0.02], ["Ru", 1.19, 2, 11, 2.49, 2.69, 14.1, 0.0], ["Ru", 1.16, 2, 12, 2.58, 2.71, 13.9, -0.02], ["Ru", 1.18, 2, 12, 2.49, 2.74, 14.1, 0.0], ["Ru", 1.15, 2, 12, 2.53, 2.72, 14.0, -0.02], ["Ru", 1.16, 2, 12, 2.54, 2.72, 14.0, -0.01], ["Ru", 1.18, 2, 11, 2.46, 2.7, 14.1, 0.01], ["Ru", 1.13, 2, 12, 2.59, 2.71, 13.9, -0.03], ["Ru", 1.15, 2, 12, 2.6, 2.71, 13.9, -0.01], ["Ru", 1.15, 2, 11, 2.53, 2.68, 14.0, 0.0], ["Ru", 1.12, 2, 12, 2.62, 2.7, 13.9, -0.05], ["Ru", 1.15, 2, 12, 2.58, 2.71, 13.9, -0.02], ["Ru", "bulk", null, 12, 2.64, 2.67, 13.5, 0.0]]}, "r²SCAN_other_forms": [{"repeat_in_coincidence_cells": 1, "boundary_energy_J_m2": 1.152, "excess_volume_A3_per_A2": 0.13}, {"repeat_in_coincidence_cells": 1, "boundary_energy_J_m2": 1.154, "excess_volume_A3_per_A2": 0.13}], "r²SCAN_structure": {"about": "The relaxed bicrystal, in Cartesian Å. One boundary lies at z = 12.92, and the other at about 0.", "cell": [[9.75, 0.0, 0.0], [4.875, 8.444, 0.0], [4.038, 0.0, 25.839]], "atoms": ["Ru 3.53 3.15 1.12", "Ru 11.86 8.34 1.13", "Ru 4.30 0.54 1.14", "Ru 5.49 5.10 1.15", "Ru 8.79 1.81 1.15", "Ru 7.28 6.96 1.15", "Ru 14.38 7.75 1.15", "Ru 8.08 4.45 1.16", "Ru 10.66 3.80 1.16", "Ru 12.56 5.67 1.18", "Ru 1.77 1.20 1.18", "Ru 9.94 6.44 1.19", "Ru 6.16 2.49 1.21", "Ru 8.44 5.95 3.24", "Ru 12.94 7.24 3.24", "Ru 9.95 0.77 3.24", "Ru 11.81 2.72 3.25", "Ru 11.05 5.31 3.25", "Ru 7.31 1.40 3.25", "Ru 6.57 4.01 3.26", "Ru 2.82 0.09 3.26", "Ru 5.80 6.61 3.27", "Ru 4.67 2.06 3.27", "Ru 3.95 4.65 3.28", "Ru 10.32 7.92 3.29", "Ru 9.18 3.35 3.30", "Ru 5.44 5.09 5.37", "Ru 4.31 0.54 5.37", "Ru 8.81 1.84 5.37", "Ru 10.68 3.79 5.37", "Ru 11.82 8.33 5.38", "Ru 14.43 7.69 5.38", "Ru 3.56 3.14 5.38", "Ru 7.30 7.03 5.38", "Ru 8.07 4.44 5.38", "Ru 12.56 5.73 5.38", "Ru 9.94 6.39 5.39", "Ru 1.69 1.19 5.39", "Ru 6.18 2.49 5.40", "Ru 8.44 5.95 7.52", "Ru 12.93 7.26 7.53", "Ru 4.69 2.05 7.53", "Ru 11.81 2.71 7.54", "Ru 6.56 4.01 7.54", "Ru 7.32 1.41 7.54", "Ru 11.07 5.30 7.54", "Ru 9.94 0.75 7.54", "Ru 2.81 0.11 7.54", "Ru 5.81 6.61 7.55", "Ru 3.94 4.65 7.54", "Ru 10.32 7.90 7.55", "Ru 9.18 3.35 7.55", "Ru 5.44 5.09 9.62", "Ru 4.30 0.53 9.62", "Ru 10.68 3.80 9.64", "Ru 8.82 1.83 9.65", "Ru 9.96 6.39 9.65", "Ru 11.81 8.36 9.66", "Ru 8.05 4.44 9.66", "Ru 7.31 7.04 9.67", "Ru 12.56 5.73 9.67", "Ru 3.57 3.14 9.67", "Ru 14.42 7.68 9.68", "Ru 11.44 1.20 9.68", "Ru 6.19 2.49 9.68", "Ru 8.46 5.95 11.71", "Ru 4.69 2.01 11.73", "Ru 12.86 7.24 11.74", "Ru 11.82 2.77 11.74", "Ru 13.71 4.64 11.76", "Ru 6.55 4.00 11.76", "Ru 9.99 0.69 11.76", "Ru 5.83 6.64 11.77", "Ru 7.34 1.48 11.77", "Ru 10.32 7.90 11.77", "Ru 9.14 3.34 11.77", "Ru 2.76 0.10 11.79", "Ru 11.09 5.29 11.80", "Ru 5.55 5.29 14.04", "Ru 4.13 0.10 14.05", "Ru 16.07 7.90 14.06", "Ru 7.51 3.34 14.06", "Ru 9.30 1.48 14.07", "Ru 10.81 6.64 14.07", "Ru 6.65 0.69 14.07", "Ru 10.10 4.00 14.08", "Ru 12.68 4.64 14.08", "Ru 4.83 2.77 14.10", "Ru 13.54 7.24 14.10", "Ru 11.96 2.01 14.10", "Ru 8.18 5.95 14.13", "Ru 10.46 2.49 16.16", "Ru 5.20 1.20 16.16", "Ru 11.97 7.68 16.16", "Ru 13.07 3.14 16.17", "Ru 13.83 5.73 16.17", "Ru 9.33 7.04 16.17", "Ru 8.59 4.44 16.18", "Ru 14.58 8.36 16.18", "Ru 6.69 6.39 16.19", "Ru 7.82 1.83 16.19", "Ru 5.97 3.80 16.20", "Ru 12.34 0.53 16.21", "Ru 11.20 5.09 16.22", "Ru 7.46 3.35 18.29", "Ru 16.08 7.90 18.29", "Ru 10.83 6.61 18.29", "Ru 12.70 4.65 18.29", "Ru 4.09 0.11 18.30", "Ru 6.70 0.75 18.30", "Ru 15.33 5.30 18.30", "Ru 9.32 1.41 18.30", "Ru 10.08 4.01 18.30", "Ru 4.83 2.71 18.30", "Ru 11.96 2.05 18.31", "Ru 13.46 7.26 18.31", "Ru 8.20 5.95 18.32", "Ru 10.46 2.49 20.44", "Ru 5.20 1.19 20.45", "Ru 16.45 6.39 20.45", "Ru 13.83 5.73 20.46", "Ru 8.58 4.44 20.46", "Ru 9.34 7.03 20.46", "Ru 13.08 3.14 20.46", "Ru 11.96 7.69 20.46", "Ru 14.57 8.33 20.46", "Ru 7.83 1.84 20.46", "Ru 5.96 3.79 20.46", "Ru 12.33 0.54 20.47", "Ru 11.20 5.09 20.47", "Ru 7.46 3.35 22.54", "Ru 16.07 7.92 22.54", "Ru 12.69 4.65 22.56", "Ru 11.97 2.06 22.57", "Ru 10.84 6.61 22.57", "Ru 4.08 0.09 22.57", "Ru 10.07 4.01 22.58", "Ru 9.33 1.40 22.59", "Ru 15.34 5.31 22.59", "Ru 14.58 2.72 22.59", "Ru 6.69 0.77 22.60", "Ru 13.46 7.24 22.60", "Ru 8.21 5.95 22.60", "Ru 10.48 2.49 24.63", "Ru 16.46 6.44 24.65", "Ru 5.13 1.20 24.66", "Ru 13.84 5.67 24.66", "Ru 15.73 3.80 24.68", "Ru 8.56 4.45 24.68", "Ru 12.01 7.75 24.68", "Ru 9.36 6.96 24.69", "Ru 7.85 1.81 24.69", "Ru 12.34 0.54 24.69", "Ru 11.15 5.10 24.69", "Ru 14.53 8.34 24.71", "Ru 13.11 3.15 24.72"]}, "run_times": ["search for the boundary's low forms, on the learned potential NEP89 (in LAMMPS) and the learned potential PET-MAD, 2 runs: 636 to 1,755 s each on 16 vCPUs (AMD EPYC).", "r²SCAN relaxation of the bulk, in our DFT code (2 atoms): 21 s on 16 vCPUs (AMD EPYC).", "r²SCAN relaxation of one form of the boundary, with single points of it and of the perfect crystal, in our DFT code, 3 runs (156 atoms): 533 to 937 s each on 32 vCPUs (AMD EPYC).", "r²SCAN single points of the bicrystal and the perfect crystal, in our DFT code, 3 runs (156 atoms): 1,855 to 5,021 s each on 32 vCPUs (AMD EPYC, AMD EPYC 9755, Intel Xeon).", "search for the weakest cut, on the learned potential PET-MAD (156 atoms): 168 s on 16 vCPUs (AMD EPYC).", "r²SCAN relaxation and single point of the cleaved cell, in our DFT code (156 atoms): 2,978 s on 32 vCPUs (AMD EPYC).", "PBEsol relaxation of the bulk, in our DFT code (2 atoms): 17 s on 16 vCPUs (AMD EPYC).", "PBEsol single points of the bicrystal and the perfect crystal, in our DFT code (156 atoms): 514 s on 32 vCPUs (Intel Xeon).", "PBEsol single point of the cleaved cell, in our DFT code (156 atoms): 1,552 s on 32 vCPUs (AMD EPYC).", "RPBE relaxation of the bulk, in our DFT code (2 atoms): 17 s on 16 vCPUs (AMD EPYC).", "RPBE single points of the bicrystal and the perfect crystal, in our DFT code (156 atoms): 962 s on 32 vCPUs (AMD EPYC 9755).", "RPBE single point of the cleaved cell, in our DFT code (156 atoms): 864 s on 32 vCPUs (Intel Xeon).", "search for the perfect crystal's weakest flat cut, on the learned potential PET-MAD (8 atoms): 16 s on 8 vCPUs (Intel Xeon).", "r²SCAN relaxation and single point of the cleaved cell, in our DFT code (8 atoms): 54 s on 8 vCPUs (AMD EPYC)."]}